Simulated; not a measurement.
{"formula": "NaSrZn2F8", "space_group": "I-4", "property": "plasma frequency and Fermi velocity", "method": {"name": "r²SCAN", "program": "The DFT code and BoltzTraP2 26.3.1", "known_error": "In our tests on 28 metals, its plasma frequencies missed the measured ones by 13% in the median and were mostly too high, most of all in the magnets Fe and FeSn, at 1.7 and 2.6 times the measured."}, "notes": ["BoltzTraP2 interpolated the bands from 476 irreducible k-points. The sums over the Fermi surface are at 300 K, without spin–orbit coupling. The plasma frequency is Drude's, unscreened. All electrons are taken to have one mean free path λ, which isn't calculated. Correlations that make electrons heavier are left out.", "These are the figures of the magnetic order that is given, and can change much with that order.", "The remaining notes are on the crystal's structure and ground state.", "Without a U, r²SCAN can turn an insulating oxide or halide with moments into a metal.", "r²SCAN can give a metal moments that are too large, or that the real one lacks, and can choose the wrong order."], "structure": {"cell": {"a": 5.433, "c": 11.035}, "sites": [["Na", "2a", 0, 0, 0], ["Sr", "2c", 0, 0.5, 0.25], ["Zn", "2b", 0, 0, 0.5], ["Zn", "2d", 0, 0.5, 0.75], ["F", "8g", 0.1666, 0.2477, 0.8317], ["F", "8g", 0.1762, 0.7505, 0.421]], "relaxed_in": "r²SCAN", "starting_structure": "a calculated one from the Alexandria database"}, "values": {"plasma_frequency_eV": 0.45, "rms_fermi_velocity_1e5_m_per_s": 0.38, "resistivity_times_mean_free_path_1e-16_ohm_m2": 99.7, "lowest_plasma_frequency_eV": 0.45, "highest_plasma_frequency_eV": 0.46, "resistivity_times_mean_free_path_along_best_axis_1e-16_ohm_m2": 91.8, "resistivity_times_mean_free_path_along_worst_axis_1e-16_ohm_m2": 120, "spin_polarisation_of_current_percent": -100}, "ground_state": {"method": "r²SCAN", "program": "dft", "energy_above_hull_meV_per_atom": 74, "magnetic_order": "ferromagnetic", "kind_of_order_is_decided_in_this_method": false}, "notes_on_the_results": {"notes": ["The plasma frequency is 0.46 eV in the ab plane and 0.45 along c, with a root mean square of 0.45.", "The resistivity times λ is 91.8 × 10⁻¹⁶ Ω m² in the ab plane and 120 along c, with a harmonic mean of 99.7.", "The mean plasma frequency is 0.00 eV for the majority spin and 0.45 eV for the minority spin, which add in squares. In these sums the two spins have 0.00 and 0.73 states per eV and atom. With one relaxation time, the current's spin polarisation is 100%, in favour of the minority spin.", "The remaining notes are on the crystal's structure and ground state.", "The ground state's Fermi level lies about 0.2 eV below a gap of about 5.9 eV, with 1 hole between them for every 12 atoms."]}, "run_times": {"this_property": ["r²SCAN single point with band energies, 5 runs (12 atoms, 600 k-points, spin-polarised): from 22 s (bands at 242 k-points) to 79 s (bands at 476 k-points) on 16 vCPUs, summing to 3.2 min.", "BoltzTraP2, band interpolation and Boltzmann transport, 3 runs (12 atoms, 7 bands): from 4 s (67 irreducible k-points) to 4 s (476 irreducible k-points) on 4 vCPUs (Intel Xeon), summing to 12 s.", "Together these used 52 vCPU-minutes."]}}